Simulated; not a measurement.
{"formula": "TiRuTe", "space_group": "F-43m", "property": "Pockels effect", "method": {"name": "r²SCAN perturbation theory for χ⁽²⁾, the Raman tensors, the Born charges and the vibrations at Γ, in a clamped cell at 0 K and at low optical frequency", "program": "The DFT code, with our own scripts for combining those by Veithen, Gonze and Ghosez's formula", "known_error": "In our tests on three crystals whose gaps in r²SCAN are under 1.5 eV, CdSe's r was 0.9 times the measured one, GaAs's 1.4 times, and CuCl's had the wrong sign."}, "notes": ["r is in Voigt's notation, with x, y and z along a, b and c. Symmetry gives the entries that aren't listed, and all change sign in the inverted crystal.", "Each largest value is over all polarisations of the light and directions of the field. The field's sense, which isn't given, is the one that makes r positive, and its parts' signs follow that.", "A field E changes the refractive index n by −n³rE/2.", "A direction in square brackets is a lattice vector's.", "The values leave out spin–orbit coupling."], "caution": "The crystal's structure or ground state is in some doubt; see the notes after the results.", "values": {"largest_r_pm_per_V": 1.15, "largest_n3r_pm_per_V": 81.8, "largest_n3r_over_the_permittivity_along_the_field_pm_per_V": 2.79, "of_the_largest_r": {"light_polarised": "along [111]", "field": "along [111]", "electrons_part_pm_per_V": -0.5, "ions_part_pm_per_V": 1.65, "clamped_permittivity_along_the_field": 29.3, "vibrations_that_give_most": [{"frequency_cm-1": 232, "part_pm_per_V": 1.74, "kinetic_energy": "52% on Ti and 46% on Ru"}]}, "r_pm_per_V": {"r41": -0.99}, "electrons_parts_pm_per_V": {"r41": 0.43}, "ions_parts_pm_per_V": {"r41": -1.43}, "refractive_index": 4.147}, "structure": {"cell": {"a": 6.103}, "sites": [["Ti", "4a", 0, 0, 0], ["Ru", "4c", 0.25, 0.25, 0.25], ["Te", "4b", 0.5, 0.5, 0.5]], "relaxed_in": "r²SCAN", "starting_structure": "a calculated one from the Open Quantum Materials Database"}, "ground_state": {"method": "r²SCAN", "program": "dft", "energy_above_hull_meV_per_atom": 40, "magnetic_order": "none"}, "notes_on_the_results": {"notes": ["The electrons' response keeps r²SCAN's own gap, which is about 1.0 eV on its k-mesh, though a mesh can miss the band edges. The cell is clamped, as above its acoustic resonances, so the part that a piezoelectric strain adds is left out.", "The product n³r is largest for about the same light and field as r.", "The ratio of n³r to the clamped permittivity along the field is largest for about the same light and field as r.", "The remaining notes are on the crystal's structure and ground state.", "Without spin–orbit coupling, a narrow gap in r²SCAN of a compound of Sb, Te, Hg or Tl can be too wide as well as too narrow."]}, "run_times": {"this_property": ["r²SCAN DFPT Raman tensors and χ⁽²⁾ with their ground state (3 atoms, 6×6×6 k-mesh, further k-points of its own for the field's response): 57 s on 16 vCPUs (Intel Xeon).", "r²SCAN DFPT Γ-point phonons, permittivity and Born charges with their ground state (3 atoms, 7×7×7 k-mesh, further k-points of its own for the field's response): 20 s on 4 vCPUs (Intel Xeon).", "Together these used 17 vCPU-minutes."]}}